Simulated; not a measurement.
{"material": "amorphous Si₅₉N₄₁ at 2.867 g/cm³", "nominal_atomic_percent": {"N": 41.0, "Si": 59.0}, "how_its_cells_were_made": "Learned potentials (NEPs) cooled 6 melts of about 100 atoms (starting temperature 3300 to 3700 K) at 5.8 to 26 K/ps, at the stated density. Of several coolings of each, the amorphous one of lowest energy was annealed by the learned potential PET-MAD. The amorphous ones were 5 from NEP89 and 1 from the NEP fitted to PBEsol. VASP, in r²SCAN+rVV10 without spin, then relaxed each glass's atoms at 0 K. Springs hindered gas molecules from forming while it was hot. The density is an input. So fast a quench leaves far more dangling bonds than a real film has, and the composition may really crystallise or unmix.", "cell": "Number 3 of 6. One cell's values scatter about the glass's.", "atoms_in_the_cell": {"N": 40, "Si": 58}, "structure": {"method": "A learned potential's quench, last relaxed in r²SCAN+rVV10 by our DFT code.", "cubic_cell_side_angstrom": 10.824, "positions_angstrom": {"N": [[7.48, 7.12, 3.84], [4.34, 0.56, 2.01], [9.73, 10.48, 6.34], [8.25, 6.05, 10.37], [1.09, 5.1, 3.21], [0.12, 10.76, 9.85], [1.43, 9.44, 5.52], [7.56, 8.79, 6.14], [5.92, 9.08, 2.57], [8.24, 8.83, 1.72], [9.4, 6.81, 7.85], [1.85, 0.95, 0.83], [9.44, 5.59, 5.03], [2.98, 8.89, 1.85], [8.01, 1.74, 5.87], [1.48, 2.31, 9.35], [9.74, 1.44, 1.05], [7.62, 0.1, 8.04], [9.72, 1.95, 8.13], [9.96, 8.19, 10.33], [7.07, 6.01, 6.56], [5.1, 9.59, 0.01], [1.95, 0.2, 3.37], [7.08, 0.73, 1.64], [7.2, 8.32, 9.02], [3.26, 3.31, 10.61], [1.24, 0.47, 7.49], [8.18, 10.63, 3.93], [1.24, 6.46, 0.69], [5.4, 3.07, 1.38], [9.83, 8.35, 4.64], [7.98, 3.1, 0.55], [8.71, 2.89, 3.37], [10.16, 4.36, 1.16], [2.85, 2.89, 2.51], [6.14, 1.85, 3.86], [10.0, 6.93, 2.34], [0.2, 9.64, 1.46], [2.22, 8.46, 10.06], [0.48, 8.73, 8.02]], "Si": [[5.7, 1.61, 2.22], [0.32, 2.49, 5.01], [0.36, 1.21, 8.73], [8.8, 9.58, 5.22], [9.26, 3.02, 1.73], [3.76, 6.63, 7.28], [6.46, 3.84, 0.24], [4.56, 9.67, 1.66], [6.86, 1.08, 9.24], [6.19, 3.29, 8.52], [3.23, 4.26, 7.3], [3.79, 4.32, 4.95], [1.59, 6.01, 6.39], [4.29, 6.08, 1.44], [0.24, 5.66, 1.85], [9.54, 4.84, 10.36], [0.3, 7.03, 7.94], [3.99, 6.36, 3.75], [6.6, 6.22, 0.44], [9.21, 3.85, 4.81], [2.75, 1.64, 10.34], [2.61, 7.57, 0.72], [4.77, 10.2, 5.28], [2.75, 1.19, 2.26], [8.82, 0.89, 7.09], [6.96, 7.67, 2.25], [6.93, 9.39, 7.66], [0.21, 0.38, 0.68], [9.69, 3.74, 8.19], [3.81, 3.79, 1.33], [6.02, 5.74, 7.96], [7.34, 3.35, 6.27], [4.55, 7.85, 5.4], [2.14, 3.92, 9.42], [7.82, 1.49, 4.17], [1.75, 6.39, 4.18], [9.2, 6.92, 3.92], [2.04, 1.62, 6.45], [4.59, 9.99, 7.64], [8.1, 1.36, 0.36], [1.53, 9.53, 2.56], [3.55, 8.25, 8.91], [4.74, 0.17, 9.8], [5.41, 2.73, 5.17], [0.71, 8.42, 4.33], [5.71, 8.08, 10.01], [0.48, 9.93, 6.83], [2.53, 10.68, 4.97], [8.78, 5.6, 6.75], [9.81, 8.36, 1.26], [1.89, 3.65, 3.75], [7.4, 10.09, 2.47], [0.54, 9.08, 9.69], [8.67, 7.4, 9.37], [0.86, 3.89, 6.85], [4.45, 1.91, 7.21], [6.77, 7.38, 5.44], [0.81, 5.84, 9.91]]}}, "density": {"method": "It's an input.", "g_per_cm3": 2.87}, "pressure": {"method": "The static pressure at that density, in r²SCAN+rVV10 by our DFT code.", "known_error": "It was within 1.5 GPa of VASP's in 19 films. It depends on the quench, and isn't a prediction of a deposited film's stress.", "gpa": 1.4}, "thermal_conductivity": {"method": "Calculated by the harmonic theory of Allen and Feldman, in r²SCAN+rVV10 without spin, by our plane-wave PAW DFT code. That relaxed the cell's atoms again at its volume, to 0.003 eV/Å, and found its force constants by perturbation theory, at 500 eV and the k-point (¼, ¼, ¼). They were interpolated to 4×4×4 wavevectors. The long-ranged forces of the Born charges are left out in this cell, where the filled and empty levels at that k-point, which may be a defect's, lie within 0.5 eV, and the levels there are smeared by 0.05 eV. A mode's diffusivity sums its couplings to the others by the heat flux, and we gave that sum's delta function a Gaussian's standard deviation of 1.5 meV, which is four spacings of the lower half of the modes. The modes have Bose–Einstein statistics, and the structure is frozen at every temperature. Anharmonicity, the long free paths of sound waves, any electrons' heat and a film's interfaces are left out.", "known_error": "It failed its check, and can read far too low. For 17 films of silicon nitride, silicon and carbon at room temperature, it gave a median 0.7 of the measured value, and 0.4 to 1.0 for eight in ten. It told them apart no better than one constant does. Hydrogenated silicon came out at a third of the measured value, and a bulk diamond-like carbon at under a tenth. Three carbon films read 0.8 to 1.5 at room temperature, and 0.4 to 0.9 at 100 K.", "cautions": ["Some of these results are doubtful; see the notes after them."], "at_300_k_w_per_m_k": 1.03, "along_x_y_and_z_at_300_k_w_per_m_k": [0.965, 1.04, 1.1], "by_temperature_w_per_m_k": {"100 K": 0.46, "150 K": 0.695, "200 K": 0.855, "250 K": 0.962, "300 K": 1.03, "400 K": 1.12, "500 K": 1.17, "600 K": 1.2}, "notes_on_the_results": {"cautions": ["In this cell, halving or doubling the Gaussian changes the value at 100 K by 15%."]}}, "run_times": ["r²SCAN+rVV10 relaxation, perturbation theory and Allen–Feldman sums in our DFT code (98 atoms): 1,033 s on 16 vCPUs (Intel Xeon)."]}